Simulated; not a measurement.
{"formula": "Mg3CrH8", "space_group": "P2_12_12_1", "property": "relaxed structure and formation energy", "method": {"name": "r²SCAN", "program": "dft", "known_error": "On compounds other than oxides and halides in our tests, it missed measured formation enthalpies by 0.06 eV per atom and volumes by 1.6% on average. Its competing phases and elements may have used any of our builds. Put on one zero, their energies agreed within 0.13 meV per atom in nine of ten, but about one magnetic run in fifty ended in another state."}, "notes": ["A learned potential took the relaxation's first steps, and DFT finished it. No distortion of lower symmetry was looked for, except any that an order of spins or orbitals brings, so the crystal may be unstable against one.", "The hull is built from a list of measured and predicted phases of these elements, in the same method. Most of those were relaxed by a learned potential and then loosely by DFT, which in a few left the potential's cell as it was.", "In our tests the cohesive energies of 22 transition metals missed by 0.4 eV per atom on average, and a compound carries its elements' errors in proportion.", "The formation energy leaves out zero-point energy, which matters with so much hydrogen.", "A label such as Mg1 counts that element's sites, in the structure's order.", "The formation energy is relative to hcp Mg, antiferromagnetic bcc Cr and H₂ molecules.", "Our list of phases has no other structure of this formula, so none was compared.", "The gap in r²SCAN is typically 20 to 30% too narrow, by our tests."], "structure": {"cell": {"a": 4.754, "b": 8.504, "c": 9.53}, "sites": [["Mg", "4a", 0.1761, 0.1166, 0.0425], ["Mg", "4a", 0.2524, 0.4225, 0.1954], ["Mg", "4a", 0.2547, 0.7632, 0.1121], ["Cr", "4a", 0.2385, 0.096, 0.3264], ["H", "4a", 0.0011, 0.4247, 0.56], ["H", "4a", 0.0242, 0.0885, 0.4627], ["H", "4a", 0.0459, 0.6189, 0.2749], ["H", "4a", 0.0498, 0.792, 0.7329], ["H", "4a", 0.1134, 0.0118, 0.6981], ["H", "4a", 0.1622, 0.9078, 0.3508], ["H", "4a", 0.1891, 0.2813, 0.3788], ["H", "4a", 0.2116, 0.6753, 0.5122]], "relaxed_in": "r²SCAN", "before_relaxation": {"source": "a calculated one from the Open Quantum Materials Database", "space_group": "P2_12_12_1", "cell": {"a": 4.707, "b": 8.381, "c": 9.403}, "sites": [["Mg", "4a", 0.1757, 0.1192, 0.0395], ["Mg", "4a", 0.2447, 0.4254, 0.1953], ["Mg", "4a", 0.2493, 0.7699, 0.1147], ["Cr", "4a", 0.2466, 0.0968, 0.3238], ["H", "4a", 0.0081, 0.4228, 0.5578], ["H", "4a", 0.0214, 0.0831, 0.4594], ["H", "4a", 0.0417, 0.6284, 0.2767], ["H", "4a", 0.0433, 0.7885, 0.7268], ["H", "4a", 0.0974, 0.0062, 0.6927], ["H", "4a", 0.1775, 0.9027, 0.3416], ["H", "4a", 0.2086, 0.2829, 0.3851], ["H", "4a", 0.2323, 0.6685, 0.5049]]}}, "values": {"formation_energy_eV_per_atom": -0.216, "energy_above_hull_meV_per_atom": 0, "cohesive_energy_eV_per_atom": 2.49, "band_gap_eV": 2.07, "gap_is_direct": false, "least_direct_gap_eV": 2.14, "density_g_per_cm3": 2.29, "volume_Å3_per_atom": 8.03, "magnetic_order": "none", "dimensions_of_bonding": 3, "is_polar": false, "nearest_neighbours_Å": {"Cr–H": 1.65, "Mg–H": 1.87}, "neighbours": {"Mg1": "8 H (6 at 1.87 to 2.10 and 2 at 2.37 to 2.38 Å)", "Mg2": "8 H (7 at 1.94 to 2.17 and 1 at 2.45 Å)", "Mg3": "9 H at 2.04 to 2.46 Å", "Cr": "7 H at 1.65 to 1.68 Å [CrH₇ pentagonal bipyramid]", "H1": "1 Cr at 1.66 Å and 4 Mg (3 at 2.04 to 2.17 and 1 at 2.46 Å)", "H2": "1 Cr at 1.65 Å and 4 Mg at 2.12 to 2.45 Å", "H3, H5 and H7": "1 Cr at 1.67 to 1.68 Å and 3 Mg at 2.04 to 2.27 Å", "H4": "1 Cr at 1.65 Å and 3 Mg (1 at 2.08, 1 at 2.09 and 1 at 2.37 Å)", "H6": "1 Cr at 1.66 Å and 2 Mg at 1.99 and 2.02 Å", "H8": "3 Mg (1 at 1.87, 1 at 1.94 and 1 at 1.98 Å)"}, "shortest_distances_of_other_pairs_Å": {"Mg–Cr": 2.73, "Mg–Mg": 3.0}, "lowest_mixture_of_other_formulas": [{"formula": "MgH2", "space_group": "P4_2/mnm", "share_of_atoms": 0.75, "formation_energy_eV_per_atom": -0.265, "structure_is_from": "the Materials Project"}, {"formula": "CrH2", "space_group": "I4/mmm", "share_of_atoms": 0.25, "formation_energy_eV_per_atom": -0.004, "structure_is_from": "the Materials Project"}], "energy_above_that_mixture_meV_per_atom": -16}, "notes_on_the_results": {"notes": ["Through its 8 H, Mg1 shares faces with 1 Mg and 2 Cr, edges with 3 Mg, and corners with 8 Mg. Through its 8 H, Mg2 shares faces with 1 Mg and 1 Cr, edges with 4 Mg and 2 Cr, and corners with 6 Mg. Through its 9 H, Mg3 shares faces with 4 Mg and 2 Cr, edges with 1 Mg and 1 Cr, and corners with 8 Mg and 1 Cr. Through its 7 H, Cr shares faces with 5 Mg, edges with 3 Mg, and a corner with 1 Mg.", "The relaxed crystal is itself among the listed phases, one from OQMD.", "No moments survive from a start with parallel spins.", "The band gap is indirect, from the zone-boundary point k = (0.5, 0, 0) to a point near k = (0, 0.42, 0). The least direct gap lies at a point near k = (0.47, 0.36, 0.06). Here k is in the reciprocal axes of the conventional cell."]}, "run_times": {"relaxation_and_ground_state": ["The learned potential PET-OMat, first guess at the structure, which DFT may not use (48 atoms): 13 s on 4 vCPUs (AMD EPYC).", "r²SCAN single point, 2 runs (48 atoms): 8 s (108 k-points) and 13 s (24 k-points, spin-polarised) on 16 vCPUs.", "r²SCAN relaxation (48 atoms, 24 k-points, 6 steps): 16 s on 16 vCPUs (Intel Xeon).", "r²SCAN single point with band energies, 3 runs (48 atoms, 24 k-points): from 7 s (bands at 34 k-points) to 27 s (bands at 55 k-points) on 16 vCPUs, summing to 44 s.", "Together these used 22 vCPU-minutes."]}}